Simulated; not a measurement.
{"series": "Zn on C's site in 3C-SiC, at each charge, as a scatterer of heat", "what_changes": "the charge", "about": "These values are gathered from the members' own records, and the series may have further members that aren't given here. A pair of members is compared in the methods that have both. The methods disagree on it if two put it in opposite orders, each by more than any stated margin, and it's otherwise too close to tell if one is within that margin. Signs are counted likewise. A percentage is null where the mean size is within the margin. Agreement between methods doesn't show that they're right.", "quantities": [{"quantity": "the thermal resistivity that 1e20 defects per cm³ add at 300 K, in m K/kW", "methods_and_checks": ["Each value is from VASP's force constants in that method, our T-matrix for one defect, and phono3py's Boltzmann equation, with our own sum over the three lowest branches. HSE06 and PBEsol take part of their force constants from r²SCAN, so the three aren't independent. Scattering by free carriers is left out, and for dopants that give them the measured added resistivity is typically four times r²SCAN's. For other impurities r²SCAN's is typically off by a factor of 1.6, either way. Both missed our pass mark of 1.5. Defects nearly always lower the conductivity, so the tally of signs says little here."], "members": [{"member": "a charge of +4", "note": "In r²SCAN the guest has moved 1.3 Å off the site of the C that it replaces, so it isn't a plain substitution, and is more like an interstitial beside a vacancy.", "r²SCAN": 4.63, "HSE06": 4.7, "PBEsol": 5.18}, {"member": "a charge of +1", "r²SCAN": 3.18, "HSE06": 3.25, "PBEsol": 3.59}], "agreement": {"all methods": {"on_each_member's_sign": {"agree": 2, "disagree": 0}, "on_each_pair's_order": {"agree": 1, "disagree": 0}}, "HSE06 against r²SCAN": {"on_each_member's_sign": {"agree": 2, "disagree": 0}, "on_each_pair's_order": {"agree": 1, "disagree": 0}, "mean_difference": 0.07, "mean_absolute_difference_as_percent_of_the_mean_size": 1.8, "mean_absolute_difference_in_changes_between_members_as_percent_of_their_mean_size": 0.0}, "PBEsol against r²SCAN": {"on_each_member's_sign": {"agree": 2, "disagree": 0}, "on_each_pair's_order": {"agree": 1, "disagree": 0}, "mean_difference": 0.48, "mean_absolute_difference_as_percent_of_the_mean_size": 12.3, "mean_absolute_difference_in_changes_between_members_as_percent_of_their_mean_size": 9.7}}}, {"quantity": "the fall in the conductivity, as a mean over directions, at 300 K with 1e20 defects per cm³, in per cent", "methods_and_checks": ["Each value is from VASP's force constants in that method, our T-matrix for one defect, and phono3py's Boltzmann equation, with our own sum over the three lowest branches. HSE06 and PBEsol take part of their force constants from r²SCAN, so the three aren't independent. Scattering by free carriers is left out, and for dopants that give them the measured added resistivity is typically four times r²SCAN's. For other impurities r²SCAN's is typically off by a factor of 1.6, either way. Both missed our pass mark of 1.5. Defects nearly always lower the conductivity, so the tally of signs says little here."], "members": [{"member": "a charge of +4", "note": "In r²SCAN the guest has moved 1.3 Å off the site of the C that it replaces, so it isn't a plain substitution, and is more like an interstitial beside a vacancy.", "r²SCAN": 68.9, "HSE06": 70.9, "PBEsol": 70.6}, {"member": "a charge of +1", "r²SCAN": 60.3, "HSE06": 62.7, "PBEsol": 62.4}], "agreement": {"margin": 1.0, "all methods": {"on_each_member's_sign": {"agree": 2, "disagree": 0}, "on_each_pair's_order": {"agree": 1, "disagree": 0}}, "HSE06 against r²SCAN": {"on_each_member's_sign": {"agree": 2, "disagree": 0}, "on_each_pair's_order": {"agree": 1, "disagree": 0}, "mean_difference": 2.2, "mean_absolute_difference_as_percent_of_the_mean_size": 3.4, "mean_absolute_difference_in_changes_between_members_as_percent_of_their_mean_size": 4.7}, "PBEsol against r²SCAN": {"on_each_member's_sign": {"agree": 2, "disagree": 0}, "on_each_pair's_order": {"agree": 1, "disagree": 0}, "mean_difference": 1.9, "mean_absolute_difference_as_percent_of_the_mean_size": 2.9, "mean_absolute_difference_in_changes_between_members_as_percent_of_their_mean_size": 4.7}}}, {"quantity": "the guest's mean stiffness against being moved alone, as a change in per cent from that of the atom that it replaces", "methods_and_checks": ["Each value is from VASP's force constants in that method, our T-matrix for one defect, and phono3py's Boltzmann equation, with our own sum over the three lowest branches. HSE06 and PBEsol take part of their force constants from r²SCAN, so the three aren't independent. Scattering by free carriers is left out, and for dopants that give them the measured added resistivity is typically four times r²SCAN's. For other impurities r²SCAN's is typically off by a factor of 1.6, either way. Both missed our pass mark of 1.5."], "members": [{"member": "a charge of +4", "note": "In r²SCAN the guest has moved 1.3 Å off the site of the C that it replaces, so it isn't a plain substitution, and is more like an interstitial beside a vacancy.", "r²SCAN": -51.0, "HSE06": -52.0, "PBEsol": -52.0}, {"member": "a charge of +1", "r²SCAN": -36.0, "HSE06": -41.0, "PBEsol": -39.0}], "agreement": {"margin": 2.0, "all methods": {"on_each_member's_sign": {"agree": 2, "disagree": 0}, "on_each_pair's_order": {"agree": 1, "disagree": 0}}, "HSE06 against r²SCAN": {"on_each_member's_sign": {"agree": 2, "disagree": 0}, "on_each_pair's_order": {"agree": 1, "disagree": 0}, "mean_difference": -3.0, "mean_absolute_difference_as_percent_of_the_mean_size": 6.9, "mean_absolute_difference_in_changes_between_members_as_percent_of_their_mean_size": 26.7}, "PBEsol against r²SCAN": {"on_each_member's_sign": {"agree": 2, "disagree": 0}, "on_each_pair's_order": {"agree": 1, "disagree": 0}, "mean_difference": -2.0, "mean_absolute_difference_as_percent_of_the_mean_size": 4.6, "mean_absolute_difference_in_changes_between_members_as_percent_of_their_mean_size": 13.3}}}]}